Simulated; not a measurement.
{"formula": "MnC6O6N2H6S2F6", "space_group": "P-1", "property": "infrared spectrum", "method": {"name": "r²SCAN+U+rVV10 (U = 1.7 eV on Mn), from the harmonic vibrations at Γ and the Born charges, with those charges from Berry phases, and with the electronic permittivity in HSE06", "program": "dft", "known_error": "In our tests of r²SCAN on 200 measured infrared and Raman lines of 41 crystals, half of the frequencies were within 1.6% and nine in ten within 7%, soft ones worst, but no intensity was compared with a measurement; none of those tests was on a magnet."}, "notes": ["In our tests HSE06's electronic permittivity was 5% below the measured one in MnO, and 7 to 25% below PBEsol+U's in four oxides.", "By symmetry, the optical modes are 42Ag, seen in Raman spectra alone; and 42Au, seen in infrared spectra alone.", "Only a few kinds of bond are examined in naming a mode's motion, so it may also stretch others.", "The lines are at their harmonic, transverse frequencies. Stability away from Γ wasn't calculated. Intensities are areas, averaged over directions and for a mole of the formula as it's written. A relative one has the largest as 100, and is null where symmetry forbids the line. Only the main shares of the kinetic energy are given.", "Harmonic stretches of bonds to H lie several per cent above the real ones.", "The remaining notes are on the crystal's structure and ground state.", "In our tests on oxides of divalent Mn or Ni, the gap in r²SCAN with a U was mostly too narrow, by up to 1.8 eV.", "r²SCAN+U+rVV10 can choose the wrong magnetic order, or give one to a crystal that really has none."], "caution": "Some of these results are doubtful; see the notes after them.", "values": {"infrared_active_lines": 42, "strongest_line_cm-1": 1194, "its_intensity_km_per_mol": 1988, "total_intensity_km_per_mol": 7496, "highest_polar_longitudinal_frequency_cm-1": 3148, "lines": [{"frequency_cm-1": 27, "symmetry": "Au", "relative_intensity": 0, "raman_active": false, "kinetic_energy": "F 59%, O 20%"}, {"frequency_cm-1": 44, "symmetry": "Au", "relative_intensity": 0, "raman_active": false, "kinetic_energy": "F 61%, O 19%"}, {"frequency_cm-1": 45, "symmetry": "Ag", "relative_intensity": null, "raman_active": true, "kinetic_energy": "O 34%, F 29%"}, {"frequency_cm-1": 55, "symmetry": "Ag", "relative_intensity": null, "raman_active": true, "kinetic_energy": "F 59%"}, {"frequency_cm-1": 64, "symmetry": "Au", "relative_intensity": 0, "raman_active": false, "kinetic_energy": "F 95%", "motion": "turns CF₃ groups"}, {"frequency_cm-1": 70, "symmetry": "Ag", "relative_intensity": null, "raman_active": true, "kinetic_energy": "F 74%", "motion": "shifts CF₃ groups"}, {"frequency_cm-1": 75, "symmetry": "Ag", "relative_intensity": null, "raman_active": true, "kinetic_energy": "F 51%, O 21%"}, {"frequency_cm-1": 94, "symmetry": "Ag", "relative_intensity": null, "raman_active": true, "kinetic_energy": "F 75%"}, {"frequency_cm-1": 97, "symmetry": "Ag", "relative_intensity": null, "raman_active": true, "kinetic_energy": "O 51%, S 20%, F 18%"}, {"frequency_cm-1": 100, "symmetry": "Au", "relative_intensity": 0, "raman_active": false, "kinetic_energy": "C 35%, O 28%"}, {"frequency_cm-1": 113, "symmetry": "Au", "relative_intensity": 3, "raman_active": false, "kinetic_energy": "C 24%, Mn 20%, O 17%"}, {"frequency_cm-1": 118, "symmetry": "Au", "relative_intensity": 1, "raman_active": false, "kinetic_energy": "C 57%"}, {"frequency_cm-1": 125, "symmetry": "Ag", "relative_intensity": null, "raman_active": true, "kinetic_energy": "C 33%, O 32%"}, {"frequency_cm-1": 130, "symmetry": "Ag", "relative_intensity": null, "raman_active": true, "kinetic_energy": "C 49%, N 28%, H 15%"}, {"frequency_cm-1": 134, "symmetry": "Au", "relative_intensity": 0, "raman_active": false, "kinetic_energy": "O 38%, N 25%, Mn 17%"}, {"frequency_cm-1": 136, "symmetry": "Ag", "relative_intensity": null, "raman_active": true, "kinetic_energy": "C 53%", "motion": "shifts C₂H₃N groups"}, {"frequency_cm-1": 141, "symmetry": "Au", "relative_intensity": 1, "raman_active": false, "kinetic_energy": "C 36%, N 17%, O 16%", "motion": "turns C₂H₃N groups"}, {"frequency_cm-1": 153, "symmetry": "Ag", "relative_intensity": null, "raman_active": true, "kinetic_energy": "C 37%, N 33%, H 16%", "motion": "turns C₂H₃N groups"}, {"frequency_cm-1": 162, "symmetry": "Au", "relative_intensity": 3, "raman_active": false, "kinetic_energy": "N 38%, Mn 19%, C 15%"}, {"frequency_cm-1": 170, "symmetry": "Au", "relative_intensity": 8, "raman_active": false, "kinetic_energy": "Mn 42%, O 24%, N 15%"}, {"frequency_cm-1": 174, "symmetry": "Ag", "relative_intensity": null, "raman_active": true, "kinetic_energy": "O 62%, N 19%", "motion": "turns SO₃ groups"}, {"frequency_cm-1": 182, "symmetry": "Au", "relative_intensity": 2, "raman_active": false, "kinetic_energy": "H 75%", "motion": "turns C₂H₃N groups"}, {"frequency_cm-1": 186, "symmetry": "Ag", "relative_intensity": null, "raman_active": true, "kinetic_energy": "H 97%", "motion": "turns C₂H₃N groups"}, {"frequency_cm-1": 191, "symmetry": "Au", "relative_intensity": 3, "raman_active": false, "kinetic_energy": "O 41%, F 23%, Mn 17%"}, {"frequency_cm-1": 213, "symmetry": "Ag", "relative_intensity": null, "raman_active": true, "kinetic_energy": "O 38%, F 32%, N 16%"}, {"frequency_cm-1": 228, "symmetry": "Ag", "relative_intensity": null, "raman_active": true, "kinetic_energy": "O 52%, F 43%"}, {"frequency_cm-1": 239, "symmetry": "Au", "relative_intensity": 2, "raman_active": false, "kinetic_energy": "F 45%, O 31%, Mn 19%"}, {"frequency_cm-1": 241, "symmetry": "Ag", "relative_intensity": null, "raman_active": true, "kinetic_energy": "N 31%, C 28%, F 18%"}, {"frequency_cm-1": 245, "symmetry": "Au", "relative_intensity": 3, "raman_active": false, "kinetic_energy": "F 39%, Mn 30%, O 25%"}, {"frequency_cm-1": 285, "symmetry": "Au", "relative_intensity": 4, "raman_active": false, "kinetic_energy": "Mn 40%, C 29%, N 24%"}, {"frequency_cm-1": 322, "symmetry": "Ag", "relative_intensity": null, "raman_active": true, "kinetic_energy": "O 44%, F 43%"}, {"frequency_cm-1": 323, "symmetry": "Au", "relative_intensity": 2, "raman_active": false, "kinetic_energy": "O 44%, F 41%"}, {"frequency_cm-1": 351, "symmetry": "Au", "relative_intensity": 2, "raman_active": false, "kinetic_energy": "O 49%, F 40%"}, {"frequency_cm-1": 356, "symmetry": "Ag", "relative_intensity": null, "raman_active": true, "kinetic_energy": "O 50%, F 41%"}, {"frequency_cm-1": 359, "symmetry": "Ag", "relative_intensity": null, "raman_active": true, "kinetic_energy": "O 48%, F 43%"}, {"frequency_cm-1": 362, "symmetry": "Au", "relative_intensity": 2, "raman_active": false, "kinetic_energy": "O 51%, F 39%"}, {"frequency_cm-1": 408, "symmetry": "Ag", "relative_intensity": null, "raman_active": true, "kinetic_energy": "C 54%, N 23%, H 23%", "motion": "bends C₂H₃N groups"}, {"frequency_cm-1": 411, "symmetry": "Au", "relative_intensity": 0, "raman_active": false, "kinetic_energy": "C 54%, H 23%, N 22%", "motion": "bends C₂H₃N groups"}, {"frequency_cm-1": 416, "symmetry": "Ag", "relative_intensity": null, "raman_active": true, "kinetic_energy": "C 50%, N 28%, H 22%", "motion": "bends C₂H₃N groups"}, {"frequency_cm-1": 416, "symmetry": "Au", "relative_intensity": 1, "raman_active": false, "kinetic_energy": "C 49%, N 28%, H 22%", "motion": "bends C₂H₃N groups"}, {"frequency_cm-1": 510, "symmetry": "Au", "relative_intensity": 3, "raman_active": false, "kinetic_energy": "O 46%, F 42%"}, {"frequency_cm-1": 510, "symmetry": "Ag", "relative_intensity": null, "raman_active": true, "kinetic_energy": "O 48%, F 40%", "motion": "bends SO₃ groups"}, {"frequency_cm-1": 518, "symmetry": "Au", "relative_intensity": 3, "raman_active": false, "kinetic_energy": "F 52%, O 37%", "motion": "bends CF₃ groups"}, {"frequency_cm-1": 519, "symmetry": "Ag", "relative_intensity": null, "raman_active": true, "kinetic_energy": "F 51%, O 39%"}, {"frequency_cm-1": 570, "symmetry": "Ag", "relative_intensity": null, "raman_active": true, "kinetic_energy": "F 51%, O 31%"}, {"frequency_cm-1": 570, "symmetry": "Au", "relative_intensity": 1, "raman_active": false, "kinetic_energy": "F 50%, O 31%"}, {"frequency_cm-1": 579, "symmetry": "Ag", "relative_intensity": null, "raman_active": true, "kinetic_energy": "F 41%, O 39%"}, {"frequency_cm-1": 581, "symmetry": "Au", "relative_intensity": 2, "raman_active": false, "kinetic_energy": "O 41%, F 39%, S 15%"}, {"frequency_cm-1": 617, "symmetry": "Au", "relative_intensity": 26, "raman_active": false, "kinetic_energy": "S 48%, O 33%", "motion": "bends SO₃ groups"}, {"frequency_cm-1": 631, "symmetry": "Ag", "relative_intensity": null, "raman_active": true, "kinetic_energy": "S 45%, O 37%", "motion": "bends SO₃ groups"}, {"frequency_cm-1": 761, "symmetry": "Au", "relative_intensity": 0, "raman_active": false, "kinetic_energy": "F 77%", "motion": "bends CF₃ groups"}, {"frequency_cm-1": 762, "symmetry": "Ag", "relative_intensity": null, "raman_active": true, "kinetic_energy": "F 76%", "motion": "bends CF₃ groups"}, {"frequency_cm-1": 963, "symmetry": "Ag", "relative_intensity": null, "raman_active": true, "kinetic_energy": "C 55%, N 29%, H 16%", "motion": "stretches C–C"}, {"frequency_cm-1": 964, "symmetry": "Au", "relative_intensity": 1, "raman_active": false, "kinetic_energy": "C 56%, N 29%, H 15%", "motion": "stretches C–C"}, {"frequency_cm-1": 1015, "symmetry": "Au", "relative_intensity": 48, "raman_active": false, "kinetic_energy": "O 67%, C 17%", "motion": "stretches S–O symmetrically"}, {"frequency_cm-1": 1032, "symmetry": "Ag", "relative_intensity": null, "raman_active": true, "kinetic_energy": "O 40%, H 27%, C 24%"}, {"frequency_cm-1": 1033, "symmetry": "Au", "relative_intensity": 2, "raman_active": false, "kinetic_energy": "H 63%, C 35%", "motion": "bends C₂H₃N groups"}, {"frequency_cm-1": 1037, "symmetry": "Ag", "relative_intensity": null, "raman_active": true, "kinetic_energy": "H 41%, C 27%, O 26%", "motion": "bends C₂H₃N groups"}, {"frequency_cm-1": 1039, "symmetry": "Ag", "relative_intensity": null, "raman_active": true, "kinetic_energy": "H 60%, C 34%", "motion": "bends C₂H₃N groups"}, {"frequency_cm-1": 1040, "symmetry": "Au", "relative_intensity": 2, "raman_active": false, "kinetic_energy": "H 60%, C 35%", "motion": "bends C₂H₃N groups"}, {"frequency_cm-1": 1131, "symmetry": "Ag", "relative_intensity": null, "raman_active": true, "kinetic_energy": "C 72%, F 22%", "motion": "stretches C–F antisymmetrically"}, {"frequency_cm-1": 1132, "symmetry": "Au", "relative_intensity": 22, "raman_active": false, "kinetic_energy": "C 73%, F 22%", "motion": "stretches C–F antisymmetrically"}, {"frequency_cm-1": 1162, "symmetry": "Au", "relative_intensity": 27, "raman_active": false, "kinetic_energy": "C 74%, F 23%", "motion": "stretches C–F antisymmetrically"}, {"frequency_cm-1": 1180, "symmetry": "Ag", "relative_intensity": null, "raman_active": true, "kinetic_energy": "C 43%, O 24%, S 19%"}, {"frequency_cm-1": 1189, "symmetry": "Ag", "relative_intensity": null, "raman_active": true, "kinetic_energy": "O 36%, C 28%, S 27%", "motion": "stretches S–O antisymmetrically"}, {"frequency_cm-1": 1194, "symmetry": "Au", "relative_intensity": 100, "raman_active": false, "kinetic_energy": "O 54%, S 41%", "motion": "stretches S–O antisymmetrically"}, {"frequency_cm-1": 1209, "symmetry": "Au", "relative_intensity": 14, "raman_active": false, "kinetic_energy": "C 58%, F 16%, O 16%", "motion": "stretches C–F symmetrically"}, {"frequency_cm-1": 1219, "symmetry": "Ag", "relative_intensity": null, "raman_active": true, "kinetic_energy": "C 64%, F 19%", "motion": "stretches C–F"}, {"frequency_cm-1": 1296, "symmetry": "Au", "relative_intensity": 61, "raman_active": false, "kinetic_energy": "O 56%, S 42%", "motion": "stretches S–O antisymmetrically"}, {"frequency_cm-1": 1312, "symmetry": "Ag", "relative_intensity": null, "raman_active": true, "kinetic_energy": "O 54%, S 42%", "motion": "stretches S–O antisymmetrically"}, {"frequency_cm-1": 1371, "symmetry": "Ag", "relative_intensity": null, "raman_active": true, "kinetic_energy": "H 79%, C 21%", "motion": "bends C₂H₃N groups"}, {"frequency_cm-1": 1377, "symmetry": "Au", "relative_intensity": 1, "raman_active": false, "kinetic_energy": "H 79%, C 20%", "motion": "bends C₂H₃N groups"}, {"frequency_cm-1": 1421, "symmetry": "Au", "relative_intensity": 3, "raman_active": false, "kinetic_energy": "H 97%", "motion": "bends C₂H₃N groups"}, {"frequency_cm-1": 1426, "symmetry": "Ag", "relative_intensity": null, "raman_active": true, "kinetic_energy": "H 97%", "motion": "bends C₂H₃N groups"}, {"frequency_cm-1": 1432, "symmetry": "Au", "relative_intensity": 2, "raman_active": false, "kinetic_energy": "H 97%", "motion": "bends C₂H₃N groups"}, {"frequency_cm-1": 1440, "symmetry": "Ag", "relative_intensity": null, "raman_active": true, "kinetic_energy": "H 97%", "motion": "bends C₂H₃N groups"}, {"frequency_cm-1": 2322, "symmetry": "Ag", "relative_intensity": null, "raman_active": true, "kinetic_energy": "C 62%, N 38%", "motion": "stretches C–N"}, {"frequency_cm-1": 2323, "symmetry": "Au", "relative_intensity": 20, "raman_active": false, "kinetic_energy": "C 62%, N 38%", "motion": "stretches C–N"}, {"frequency_cm-1": 3048, "symmetry": "Ag", "relative_intensity": null, "raman_active": true, "kinetic_energy": "H 97%", "motion": "stretches C–H symmetrically"}, {"frequency_cm-1": 3049, "symmetry": "Au", "relative_intensity": 2, "raman_active": false, "kinetic_energy": "H 97%", "motion": "stretches C–H symmetrically"}, {"frequency_cm-1": 3133, "symmetry": "Au", "relative_intensity": 1, "raman_active": false, "kinetic_energy": "H 91%", "motion": "stretches C–H antisymmetrically"}, {"frequency_cm-1": 3133, "symmetry": "Ag", "relative_intensity": null, "raman_active": true, "kinetic_energy": "H 91%", "motion": "stretches C–H antisymmetrically"}, {"frequency_cm-1": 3147, "symmetry": "Ag", "relative_intensity": null, "raman_active": true, "kinetic_energy": "H 91%", "motion": "stretches C–H antisymmetrically"}, {"frequency_cm-1": 3147, "symmetry": "Au", "relative_intensity": 0, "raman_active": false, "kinetic_energy": "H 91%", "motion": "stretches C–H antisymmetrically"}]}, "structure": {"cell": {"a": 5.145, "b": 8.052, "c": 8.823, "alpha": 77.67, "beta": 75.42, "gamma": 75.4}, "sites": [["Mn", "1a", 0, 0, 0], ["C", "2i", 0.0794, 0.2991, 0.1617], ["C", "2i", 0.2306, 0.4123, 0.1906], ["C", "2i", 0.4168, 0.7813, 0.4259], ["O", "2i", 0.2153, 0.8246, 0.1738], ["O", "2i", 0.3384, 0.3712, 0.8206], ["O", "2i", 0.3844, 0.0547, 0.8488], ["N", "2i", 0.0358, 0.7924, 0.8665], ["H", "2i", 0.1272, 0.4651, 0.2993], ["H", "2i", 0.2414, 0.5197, 0.0921], ["H", "2i", 0.4376, 0.3401, 0.2001], ["S", "2i", 0.4883, 0.7941, 0.2088], ["F", "2i", 0.2755, 0.932, 0.4694], ["F", "2i", 0.2726, 0.6584, 0.4963], ["F", "2i", 0.3458, 0.2608, 0.5255]], "relaxed_in": "r²SCAN+U+rVV10 (U = 1.7 eV on Mn)", "starting_structure": "a measured one from the Crystallography Open Database"}, "ground_state": {"method": "r²SCAN+U+rVV10", "program": "dft", "energy_above_hull_meV_per_atom": 286, "magnetic_order": "ferromagnetic", "kind_of_order_is_decided_in_this_method": false}, "notes_on_the_results": {"notes": ["The Born charges, as means over directions and each element's atoms, are 2.49 for Mn, 0.78 for C, −1.29 for O, −0.77 for N, 0.14 for H, 2.78 for S and −0.71 for F. A line's dipole needn't follow from the mean Born charges, since their principal values run from −0.38 to 2.02 for C, from −2.43 to −0.75 for O, from −1.21 to −0.47 for N, from 2.05 to 3.29 for S and from −1.40 to −0.29 for F.", "The lowest vibration at Γ, at 27 cm⁻¹, is too near zero to tell whether the crystal would distort.", "The remaining notes are on the crystal's structure and ground state.", "The crystal's relaxation moved far from the starting structure.", "Its volume ends 9% smaller and its cell's c ends 10% shorter than in the measured structure from which it began. The calculation leaves out thermal and zero-point expansion.", "The magnetic order is undecided, since the lowest states are too close to rank with confidence.", "The gap depends on the order: in r²SCAN+U+rVV10 and on the same k-points, another state, with opposed spins and no net moment, has a gap that is 0.16 eV wider."]}, "run_times": {"this_property": ["r²SCAN+U+rVV10 finite-difference Γ-point phonons with their ground state (29 atoms, 36 k-points, spin-polarised): 15 min on 16 vCPUs (AMD EPYC).", "r²SCAN+U+rVV10 single point with Berry-phase polarisation, 88 runs (29 atoms, 45 k-points, spin-polarised): 13 to 24 s each on 16 vCPUs, summing to 26 min.", "HSE06 single point (29 atoms, 12 k-points, spin-polarised): 26 s on 16 vCPUs (AMD EPYC).", "HSE06 DFPT permittivity and Born charges with their ground state (29 atoms, 12 k-points, further k-points of its own for the field's response, spin-polarised): 3.6 min on 32 vCPUs (AMD EPYC).", "Together these used 13 vCPU-hours."]}}